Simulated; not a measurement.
{"formula": "SrNi5Sb3", "space_group": "Cmcm", "property": "optical response and colour of a metal", "method": {"name": "r²SCAN", "program": "dft", "known_error": "In our tests on 21 metals, its reflectance near 633 nm missed the measured one by 4 percentage points in the median, but by 19 to 28 in copper, TiN and AuAl₂, and in an earlier test by 38 in VN."}, "notes": ["The spectrum is that of independent particles, without local fields or spin–orbit coupling. The free electrons' damping isn't calculated, but taken as 0.1 eV. The transitions between bands are smeared by 0.1 eV, and their lifetimes, which would smooth peaks and dips, are left out.", "A reflectance is a flat surface's at normal incidence, and the colour is that of its mirror reflection in daylight. They and ε are means over polarisations. The film is free-standing and has that mean ε, and the sunlight is AM1.5G. The sphere is far smaller than the wavelength, and a value for a range is a mean over photon energy.", "The lowest plasmon is taken as the first energy at which ε₁ rises through zero with an ε₂ under 2, or under 5 if that zero is sharp. The strongest peak of energy loss can lie far higher. Over 8 eV ε₁ often grazes zero, so the plasmon can be many eV wide, and another zero could have counted. Its energy hasn't been tested against measurement."], "values": {"unscreened_plasma_energy_of_free_electrons_eV": 2.81, "least_unscreened_plasma_energy_over_polarisations_eV": 2.27, "polarisation_of_plasmon_and_onset": "along a", "lowest_plasmon_eV": 15.07, "interband_onset_eV": null, "reflectance_percent": {"450 nm": 37, "550 nm": 53, "633 nm": 57, "650 nm": 57}, "permittivity_at_633_nm": {"ε1": -5.3, "ε2": 15}, "interband_ε2": {"0.5 eV": 66, "0.75 eV": 48, "1 eV": 36, "1.25 eV": 26, "1.5 eV": 20, "2 eV": 14, "3 eV": 6.8, "5 eV": 7.0}, "plasmonic_quality_−ε1/ε2_at_633_nm": 0.36, "colour_CIELAB": {"L*": 78, "a*": -2, "b*": 16, "C*": 16}, "sunlight_absorbed_by_an_opaque_piece_percent": 43, "daylight_through_a_10_nm_film_percent": 37, "width_of_hyperbolic_range_eV": 0.0, "absorption_of_a_small_sphere_in_water_um2_per_um3": {"400 to 700 nm": 27, "700 to 1350 nm": 6.2}, "mean_interband_ε2_from_800_to_2500_nm": 37}, "structure": {"cell": {"a": 4.012, "b": 12.81, "c": 12.439}, "sites": [["Sr", "4c", 0, 0.1787, 0.25], ["Ni", "4a", 0, 0, 0], ["Ni", "8f", 0, 0.1832, 0.57], ["Ni", "8f", 0, 0.4589, 0.1441], ["Sb", "4c", 0, 0.9012, 0.25], ["Sb", "8f", 0, 0.3734, 0.54]], "relaxed_in": "r²SCAN", "starting_structure": "a calculated one from the Open Quantum Materials Database"}, "ground_state": {"method": "r²SCAN", "program": "dft", "energy_above_hull_meV_per_atom": 7, "magnetic_order": "none"}, "notes_on_the_results": {"notes": ["The free electrons' plasma energy is 2.81 eV (3.2 along a, 2.3 along b and 2.8 along c). The plasmon is given for light polarised along a, where the crystal conducts best. That polarisation's ε₁ first rises through zero at 2.67 eV, but with an ε₂ of 6.3 that is too damped to count as a plasmon. The lowest zero that is sharp, or has little loss, is the plasmon at 15.07 eV.", "Up to 8 eV, the mean ε₂ of the transitions between bands has local peaks of 8.7 at 4.3 eV and 7.4 at 6.6 eV. For light polarised along a, the ε₂ of the transitions between bands is already over 1 at 0.3 eV, the lowest energy that is looked at, so no onset is given. A clear window, in which it stays under 1 just above the plasmon, is looked for only where the plasmon lies under 5 eV.", "At 633 nm, depending on the polarisation, it reflects 55% along a, 58% along b and 58% along c, a contrast of 3 points.", "Between 0.5 and 5 eV, a small sphere of it in water absorbs with its most prominent peak at 2.59 eV, where its cross-section for each volume is 36 μm² per μm³ and ε is −1.4 + 6.7i for the polarisation that absorbs most. By 5 eV that cross-section has risen further, to 54. The sphere's plasmon needs ε₁ near −3.5 and a small ε₂.", "From 6.59 eV to 7.26 eV, ε₁ is negative for one polarisation and positive for another, and that is the widest of several such stretches. But to count as hyperbolic it has to be larger in size than ε₂ in both, and no such range is 0.05 eV wide. Within that stretch it comes nearest at 7.04 eV, where ε is 0.83 + 6.2i along a, −1.1 + 6.4i along b and −0.91 + 7.0i along c."]}, "run_times": {"this_property": ["r²SCAN single point with independent-particle optics (18 atoms, 192 k-points, 302 bands, k·p interpolation between the k-points): 2.4 min on 16 vCPUs (Intel Xeon)."]}}